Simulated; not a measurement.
{"formula": "FeAsO4", "space_group": "Pmn2_1", "property": "altermagnetism and spin splitting", "method": {"name": "r²SCAN+U (U = 2.5 eV on Fe)", "program": "dft", "known_error": "Its classing of a given order agreed with a second analysis for all 137 antiferromagnets in our tests, so it is as sure as the calculated order and structure."}, "notes": ["In the calculated order, spins are opposed in all of the Fe–Fe pairs at 3.76 Å and in none at 4.70 Å. The real crystal's pattern can be another.", "The remaining notes are on the crystal's structure and ground state.", "In our tests on oxides, the gap in r²SCAN with a U missed measured ones by 0.5 eV on average, and was about as often too wide as too narrow.", "r²SCAN+U can choose the wrong magnetic order, or give one to a crystal that really has none."], "caution": "The crystal's structure or ground state is in some doubt; see the notes after the results.", "values": {"is_altermagnet": false, "largest_spin_moment_within_a_sphere_μB": 3.99, "best_other_order_less_best_altermagnet_meV_per_magnetic_atom": -4.6}, "measured": ["Measured on FeAsO4 (P21/c): ordered moment 4.01 μB (for Fe, 4.2 K, time-of-flight neutron powder diffraction)."], "structure": {"cell": {"a": 5.799, "b": 4.896, "c": 4.697}, "sites": [["Fe", "2a", 0, 0.0486, 0], ["As", "2a", 0, 0.6416, 0.434], ["O", "2a", 0, 0.3301, 0.2977], ["O", "2a", 0, 0.6891, 0.7845], ["O", "4b", 0.2222, 0.8299, 0.2867]], "relaxed_in": "r²SCAN+U (U = 2.5 eV on Fe)", "starting_structure": "a calculated one from the Alexandria database"}, "ground_state": {"method": "r²SCAN+U", "program": "dft", "energy_above_hull_meV_per_atom": 51, "magnetic_order": "antiferromagnetic"}, "notes_on_the_results": {"notes": ["It isn't an altermagnet, since a translation takes one spin's atoms to the other's, which makes the two spins' bands the same at every k-point. Of the orders that were searched, the best altermagnet lies 4.6 meV per Fe higher. That compares the best order of each sort on the structure and k-points of the search's rougher runs, and so leaves out what each gains by relaxing.", "The remaining notes are on the crystal's structure and ground state.", "The crystal lies 51 meV per atom above another structure of this formula, one from our own calculations in space group Pbcn.", "Another structure of this formula, a measured one (COD 1544550) in space group P2_1/c, lies 49 meV per atom below the crystal."]}}